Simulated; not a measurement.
{"formula": "NaUBr6", "space_group": "C2", "property": "refractive index and optical absorption", "method": {"name": "r²SCAN+U by independent particles, moved to HSE06's gap, without excitons, local fields, phonons or spin–orbit coupling", "program": "dft", "known_error": "We have no test on magnets, and in our tests on 54 other crystals with direct gaps over 1.2 eV, it missed the refractive index measured below the gap by 3% on average."}, "notes": ["In a magnet one shift for all transitions is crude, and those within an ion's own shell, which colour many such crystals, are missing. With uranium, spin–orbit coupling could lower the edge by anything from almost nothing to about 1.2 eV, and no value from this spectrum is corrected for that. If p, d or f levels of uranium form a band edge, spin–orbit coupling mixes them, which can brighten a weak or forbidden transition, though not one that parity forbids, and can shrink the spread between polarisations. r²SCAN+U misplaces the f levels of uranium, so the transitions from or to them are unreliable.", "Spin–orbit coupling, which is left out, splits a partly filled f shell, and may change the gap and this spectrum markedly.", "The onsets share the error of HSE06's gap. We have no test on such magnets, and in our tests on four magnetic dioxides of actinides HSE06 missed the measured gap by 0.3 eV on average.", "The remaining notes are on the crystal's structure and ground state.", "The ground state's moments on uranium are the spins alone, without the orbital moments that spin–orbit coupling brings. The real moments on uranium, and their order, may be quite different, or they may vanish.", "In our tests on UO₂, CeO₂ and CeF₃, the gap in r²SCAN+U was about 1 to 3 eV too narrow (against the measured gaps in Chen and Kaltsoyannis, J. Phys. Chem. C 126, 11426, 2022; Lukens et al., Chemical Science, 2023; and Itoh et al., Journal of Luminescence, 2009).", "With spin–orbit coupling a gap in r²SCAN+U is usually too narrow, so it needn't be nearer the real one than the gap without.", "r²SCAN+U can choose the wrong magnetic order, or give one to a crystal that really has none."], "caution": "The crystal's structure or ground state is in some doubt; see the notes after the results.", "values": {"refractive_index_at_long_wavelengths": 1.89, "electronic_permittivity": 3.58, "refractive_index_at_589_nm": 2.0, "refractive_index_at_589_nm_by_polarisation": {"at 5° from a": 1.99, "along b": 2.0, "nearly perpendicular to the ab plane": 2.0}, "birefringence_at_long_wavelengths": 0.009, "birefringence_at_589_nm": 0.012, "abbe_number": 8.3, "onset_of_direct_absorption_at_1_per_μm_eV": 2.89, "onset_above_band_gap_eV": 0.05, "onset_of_direct_absorption_at_10_per_μm_eV": 3.01, "direct_absorption_at_589_nm_per_μm": 0, "efficiency_of_an_ideal_solar_cell_0.5_μm_thick_by_direct_absorption_percent": 6.0}, "structure": {"cell": {"a": 7.067, "b": 12.261, "c": 7.153, "beta": 110.72}, "sites": [["Na", "2a", 0, 0, 0], ["U", "2b", 0, 0.1748, 0.5], ["Br", "4c", 0.2356, 0.3288, 0.7374], ["Br", "4c", 0.2367, 0.0186, 0.7364], ["Br", "4c", 0.2352, 0.1734, 0.2747]], "relaxed_in": "r²SCAN+U (U = 1 eV on uranium)", "starting_structure": "a calculated one, made by putting other elements into a structure from the Materials Project or the Crystallography Open Database and relaxing it with the learned potential PET-OMat"}, "ground_state": {"method": "r²SCAN+U", "program": "dft", "energy_above_hull_meV_per_atom": 12, "magnetic_order": "antiferromagnetic"}, "notes_on_the_results": {"notes": ["Every transition is moved up by 0.93 eV, which makes the least direct gap 2.84 eV, as in HSE06. That is also its band gap.", "The transition across r²SCAN+U's least direct gap is weak: its Kane energy 2|p|²/m is 0.03 eV, as a mean over polarisations. That is summed over the 2 transitions within about 0.03 eV of the lowest. The first transition at that point whose mean Kane energy is 1 eV or more lies 2.37 eV higher.", "Some polarisation reaches 1 per μm at 2.87 eV, and at 2.96 eV all of them do, a spread of 0.09 eV. The first polarisation lies along b and the last at 33° from c, 90° apart.", "Up to 10 eV, the mean ε₂, smoothed by 0.1 eV, has 5 peaks, of which the lowest in energy and the most prominent are 1.6 at 3.1 eV, 2.8 at 3.6 eV, 4.1 at 5.3 eV and 4.0 at 6.6 eV.", "Sunlight (AM1.5G) offers 2.8 mA/cm² above the band gap of 2.84 eV, of which a film 500 nm thick on a mirror, with no reflection at its front, absorbs 2.6. With only the radiative loss of a perfect absorber with that gap, a film's efficiency would be 6.0%.", "The remaining notes are on the crystal's structure and ground state.", "The crystal lies 12 meV per atom above another structure of this formula, one built by analogy with a form of BaUI₆, in space group C2/c.", "The spins lie 7.1 Å or more apart and hardly couple, so they would be paramagnetic at all but the lowest temperatures."]}, "run_times": {"this_property": ["HSE06 single point with band energies (16 atoms, 12 k-points, bands at 3 k-points, spin-polarised): 11 min on 16 vCPUs (Intel Xeon).", "HSE06 single point with band energies (16 atoms, 12 k-points, bands at 3 k-points, spin-polarised): 3.6 min on 32 vCPUs (Intel Xeon).", "PBEsol+U single point, 2 runs (16 atoms, 4 k-points, spin-polarised): 15 to 16 s each on 4 vCPUs (Intel Xeon).", "PBEsol+U search for the lowest filling of the orbitals (16 atoms, 4 k-points, spin-polarised, light settings): 48 s on 4 vCPUs (Intel Xeon).", "r²SCAN+U single point with independent-particle optics, 2 runs (16 atoms, 80 k-points, spin-polarised): 79 s (1 k-point for the optics, 57 empty bands) and 33 min (122 empty bands, k·p interpolation between the k-points) on 16 vCPUs.", "Together these used 14 vCPU-hours."]}}